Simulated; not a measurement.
{"formula": "ZnCl2", "space_group": "P4_2/nmc", "property": "Seebeck coefficient against doping and temperature", "of": {"carriers": "holes"}, "method": {"name": "Boltzmann equation at a constant relaxation time, on HSE06's bands with spin–orbit coupling, as our own script fitted them to its levels and r²SCAN's", "program": "The DFT code and BoltzTraP2 26.3.1", "known_error": "In our only tests with gaps over 1 eV in r²SCAN, on three oxides and TiCoSb, whose gaps reach 2.2 eV, it fell short of all 14 measured coefficients, typically by a third. Our checks add no k-points between the lines that a note describes, so a value can occasionally be off by several times what they show, above all where many bands cross near an edge, as in a supercell."}, "notes": ["Each mass is that of one parabolic band with as many holes and the same conductivity or Seebeck coefficient.", "The values without an axis are for grains of all orientations side by side.", "While one sign of carrier conducts, the coefficient depends on how the relaxation time changes with energy, and not on its length. The second set of values has scattering in proportion to the density of states, which in doped crystals missed measurements by more, nearly always falling short, and sometimes had the wrong sign.", "Doping only moves the Fermi level in the static crystal's bands, which is crude at 10²¹ per cm³. Phonon drag and polarons are left out, and whether the crystal can be so doped or so heated isn't calculated.", "The remaining notes are on the crystal's structure and ground state.", "The gap of a halide in r²SCAN+rVV10 is typically 25 to 35% too narrow, by our tests."], "caution": "Some of these results are doubtful; see the notes after them.", "values": {"net_doping_per_cm3": [1e+18, 1e+19, 1e+20, 1e+21], "seebeck_coefficient_microvolt_per_K": {"300 K": [664, 467, 278, 126], "600 K": [788, 590, 394, 211], "900 K": [849, 651, 453, 261]}, "seebeck_coefficient_with_scattering_by_density_of_states_microvolt_per_K": {"300 K": [542, 346, 168, 67], "600 K": [696, 498, 305, 150], "900 K": [777, 579, 383, 204]}, "seebeck_coefficient_by_axis_microvolt_per_K": {"a": {"300 K": [673, 476, 288, 134], "600 K": [792, 594, 397, 212], "900 K": [848, 650, 452, 259]}, "c": {"300 K": [625, 428, 236, 75], "600 K": [765, 567, 372, 209], "900 K": [856, 658, 461, 278]}}, "conductivity_over_relaxation_time_1e18_per_ohm_m_s": {"300 K": [0.011, 0.11, 1.0, 8.2], "600 K": [0.0084, 0.084, 0.83, 7.8], "900 K": [0.0078, 0.078, 0.78, 7.6]}, "conductivity_over_relaxation_time_by_axis_1e18_per_ohm_m_s": {"a": {"300 K": [0.013, 0.13, 1.2, 11], "600 K": [0.011, 0.11, 1.1, 10], "900 K": [0.01, 0.1, 1.0, 10]}, "c": {"300 K": [0.006, 0.06, 0.55, 3.0], "600 K": [0.0035, 0.035, 0.34, 2.9], "900 K": [0.0031, 0.031, 0.31, 3.0]}}, "fermi_level_below_the_valence_band_top_eV": {"300 K": [-0.12, -0.06, 0.0, 0.08], "600 K": [-0.33, -0.21, -0.09, 0.05], "900 K": [-0.55, -0.37, -0.19, 0.0]}, "conductivity_mass_in_electron_masses": {"300 K": [2.6, 2.7, 2.8, 3.4], "600 K": [3.4, 3.4, 3.4, 3.6], "900 K": [3.6, 3.6, 3.6, 3.7]}, "seebeck_mass_in_electron_masses": {"300 K": [3.7, 3.8, 4.0, 4.8], "600 K": [4.9, 4.9, 5.0, 5.3], "900 K": [5.2, 5.2, 5.3, 5.4]}, "highest_power_factor_over_relaxation_time_1e10_W_per_m_K2_s": {"300 K": 13, "600 K": 35, "900 K": 52}, "doping_at_that_power_factor_per_cm3": {"300 K": 1e+21, "600 K": 1e+21, "900 K": 1e+21}, "seebeck_coefficient_at_that_power_factor_microvolt_per_K": {"300 K": 126, "600 K": 211, "900 K": 261}, "gap_of_these_bands_eV": 5.37}, "structure": {"origin_choice": 2, "cell": {"a": 3.661, "c": 10.553}, "sites": [["Zn", "2a", 0.75, 0.25, 0.75], ["Cl", "4d", 0.25, 0.25, 0.1222]], "relaxed_in": "r²SCAN+rVV10", "starting_structure": "a calculated one from the Materials Project"}, "ground_state": {"method": "r²SCAN+rVV10", "program": "dft", "energy_above_hull_meV_per_atom": 0, "magnetic_order": "none"}, "notes_on_the_results": {"notes": ["The bands are r²SCAN's, corrected by a fit to HSE06's own levels at 58 k-points. Near the edges the fit misses a point that is left out of it by about 3 meV, on average.", "The bands have a gap of 5.37 eV, against a gap of 4.45 eV in r²SCAN with spin–orbit coupling.", "Within 0.3 eV of their top, the valence bands have maxima at Γ (one valley), at Γ (one valley, 0.05 eV lower), at Γ (one valley, 0.19 eV lower) and at Z (one valley, shared by 2 bands, 0.29 eV lower). Valleys with a barrier of under 15 meV between them count as one. Where two bands cross, the interpolation can make the crossing look like a valley.", "The sums count the calculated bands' states within 1.2 eV of the band edges, with BoltzTraP2's limit on the Fermi function's argument (fd._FD_XMAX) set to 60. For the second set, our script finds the mean squared velocity at each energy in bins of 0.005 meV, on up to eight randomly shifted k-meshes.", "BoltzTraP2 interpolated the bands from 514 k-points that symmetry leaves distinct, and misses further points near the edges by about 1 meV. The crystal's lattice planes lie up to 10.6 Å apart, so each k-point near a band edge was put on a line of 16 across the zone, at right angles to those planes. As a check, the sums were repeated with lines of half as many, and with a Fourier series that is smoother from one line to the next, each time with other random shifts. That changes the given tables of Seebeck coefficients and conductivities by 2% or less, with a coefficient's size taken as at least 86 μV/K and at most 500.", "The highest power factor is sought among the dopings of 10¹⁷ to 10²¹ per cm³ that give the coefficient the carriers' own sign, and leave the Fermi level within 0.5 eV of the gap. At 300, 600 and 900 K it is still rising at one of those limits."]}, "run_times": {"this_property": ["r²SCAN single point, 2 runs (6 atoms): 6 s (100 k-points) and 8 s (256 k-points) on 4 vCPUs (AMD EPYC).", "r²SCAN single point with band energies, 2 runs (6 atoms, 100 k-points): 5 s (bands at 3 k-points) and 9 s (bands at 63 k-points) on 4 vCPUs (AMD EPYC).", "r²SCAN+SOC single point with band energies, 2 runs (6 atoms, 100 k-points): 6 s (bands at 90 k-points) and 11 s (bands at 40 k-points) on 16 vCPUs.", "r²SCAN+SOC single point with band energies, 3 runs (6 atoms, 100 k-points): from 11 s (bands at 4 k-points) to 21 s (bands at 21 k-points) on 4 vCPUs (Intel Xeon), summing to 44 s.", "Gaussian-process model of a hybrid's correction to the bands, 3 runs: 1 to 2 s each on 4 vCPUs (AMD EPYC), summing to 4 s.", "HSE06+SOC single point with band energies, 2 runs (6 atoms, 36 k-points, light settings): 23 s (bands at 20 k-points) and 86 s (bands at 28 k-points) on 16 vCPUs.", "r²SCAN+SOC single point with band energies, 2 runs (6 atoms, 100 k-points): 40 s (bands at 197 k-points) and 40 s (bands at 196 k-points) on 16 vCPUs (Intel Xeon).", "BoltzTraP2, band interpolation and Boltzmann transport, 3 runs (6 atoms, 10 bands): from 26 s (284 irreducible k-points) to 40 s (514 irreducible k-points) on 4 vCPUs (AMD EPYC), summing to 96 s.", "BoltzTraP2, band interpolation and search for valleys (6 atoms, 10 bands, 127 irreducible k-points): 4 s on 4 vCPUs (AMD EPYC).", "Together these used 67 vCPU-minutes."]}}